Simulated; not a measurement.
{"formula": "Ti3RuO8", "space_group": "Immm", "property": "surface energy and work function", "of": {"face": "(1 0 1)", "termination": "half a plane of O, with half a plane of RuO2 at 0.25 Å, half a plane of O at 0.51 Å and Ti at 1.37 Å beneath it as cut"}, "method": {"name": "r²SCAN on a slab", "program": "dft", "known_error": "In our r²SCAN tests on four faces of Fe and Ni, work functions were 0.25 to 1.0 eV too low, and Fe's mean surface energy matched measurement; other magnets' are untested."}, "notes": ["The slab was started in the crystal's magnetic order, and no other was tried at the face.", "The surface stress is rough: in our test on one face of a metal, it went from 0.8 to 1.9 N/m with the mesh and the thickness.", "The moments are sizes, for each element's outermost atoms, however deep those lie. Each is within a sphere whose radius is about 0.4 of its atom's shortest bond, so a change in that bond at the face changes the value by that alone.", "The cut isn't flat, but goes round some atoms.", "The cut breaks 14.0 Ti–O (1.94 to 1.98 Å) and 3.5 Ru–O (2.01 Å) bonds per nm², for the two new faces together.", "The slab is bare and stoichiometric. A learned potential (PET-OMat) chose its cut and starting positions, from which r²SCAN relaxed it. A reconstruction may have been missed, and no other thickness was tried.", "The remaining notes are on the crystal's structure and ground state.", "Without a U, r²SCAN can turn an insulating oxide or halide with moments into a metal.", "r²SCAN can give a metal moments that are too large, or that the real one lacks, and can choose the wrong order."], "caution": "The crystal's structure or ground state is in some doubt; see the notes after the results.", "structure": {"cell": {"a": 5.95, "b": 6.478, "c": 6.536}, "sites": [["Ti", "2a", 0, 0, 0], ["Ti", "4f", 0.2461, 0.5, 0], ["Ru", "2b", 0, 0.5, 0.5], ["O", "4g", 0, 0.3064, 0], ["O", "4h", 0, 0.1983, 0.5], ["O", "8m", 0.2426, 0, 0.1994]], "relaxed_in": "r²SCAN", "starting_structure": "an ordered model of a disordered alloy, made by putting other elements into a structure from the Materials Project or the Crystallography Open Database and relaxing it with the learned potential PET-OMat", "slab": {"atoms": 72, "thickness_A": 13.2, "surface_cell": {"a": 6.48, "b": 8.84, "gamma": 90.0}}}, "values": {"surface_energy_J_per_m2": 1.36, "work_function_eV": 5.84, "tensile_surface_stress_averaged_over_directions_N_per_m": -0.5, "outer_atoms_move_out_from_slab_middle_A": {"O": -0.09}, "moment_within_spheres_of_topmost_atoms_μB": {"Ru": 1.08}, "their_moment_within_spheres_in_the_crystal_μB": {"Ru": 1.08}}, "ground_state": {"method": "r²SCAN", "program": "dft", "energy_above_hull_meV_per_atom": 46, "magnetic_order": "antiferromagnetic"}, "notes_on_the_results": {"notes": ["The slab has a gap of 0.12 eV, at whose middle the Fermi level is taken.", "The remaining notes are on the crystal's structure and ground state.", "The ground state leaves out spin–orbit coupling, which is strong on Ru, and can change or remove the moments, and with them the order and any gap."]}, "run_times": {"this_property": ["The learned potential PET-OMat, first guess at the structure, which DFT may not use (24 atoms): 9 s on 4 vCPUs (Intel Xeon).", "The learned potential PET-OMat, screening and relaxations of candidate slabs, 4 runs: from 76 s (at most 96 atoms, 1 face) to 4.8 min (at most 168 atoms, 4 faces) on 16 vCPUs (AMD EPYC), summing to 11 min.", "r²SCAN relaxation in a fixed cell, 3 runs (spin-polarised, cell with vacuum): from 99 s (48 atoms, 42 k-points, 6 steps) to 7.0 min (72 atoms, 30 k-points, 10 steps) on 16 vCPUs (AMD EPYC), summing to 12 min.", "r²SCAN single point, 6 runs (spin-polarised): from 26 s (24 atoms, 900 k-points) to 7.0 min (72 atoms, 60 k-points, cell with vacuum) on 16 vCPUs (AMD EPYC), summing to 16 min.", "r²SCAN single point with band energies, 2 runs (72 atoms, spin-polarised, cell with vacuum): 6.6 min (63 k-points, bands at 16 k-points) and 7.5 min (60 k-points, bands at 18 k-points) on 16 vCPUs (AMD EPYC).", "Together these used 14 vCPU-hours.", "These runs were for 3 cuts of its faces together."]}}